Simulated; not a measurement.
{"formula": "AgAlSi3O8", "space_group": "P-1", "property": "infrared spectrum", "method": {"name": "r²SCAN, from the harmonic vibrations at Γ and the Born charges", "program": "dft", "known_error": "In our tests of r²SCAN on 200 measured infrared and Raman lines of 41 crystals, half of the frequencies were within 1.6% and nine in ten within 7%, soft ones worst, but no intensity was compared with a measurement."}, "notes": ["By symmetry, the optical modes are 39Ag, seen in Raman spectra alone; and 36Au, seen in infrared spectra alone.", "Only a few kinds of bond are examined in naming a mode's motion, so it may also stretch others.", "The lines are at their harmonic, transverse frequencies. Stability away from Γ wasn't calculated. Intensities are areas, averaged over directions and for a mole of the formula as it's written. A relative one has the largest as 100, and is null where symmetry forbids the line. Only the main shares of the kinetic energy are given.", "The remaining notes are on the crystal's structure and ground state.", "r²SCAN puts Cu's and Ag's filled d levels too high, so such a compound's gap is typically 0.8 to 1.5 eV too narrow, and can close."], "structure": {"cell": {"a": 7.18, "b": 7.504, "c": 7.762, "alpha": 114.36, "beta": 108.44, "gamma": 99.65}, "sites": [["Ag", "2i", 0.1583, 0.2852, 0.2653], ["Al", "2i", 0.2044, 0.8412, 0.1758], ["Si", "2i", 0.24, 0.1877, 0.8182], ["Si", "2i", 0.3094, 0.5874, 0.8043], ["Si", "2i", 0.3629, 0.8064, 0.5649], ["O", "2i", 0.0379, 0.1293, 0.8571], ["O", "2i", 0.1804, 0.703, 0.9202], ["O", "2i", 0.2264, 0.339, 0.7166], ["O", "2i", 0.262, 0.9798, 0.6606], ["O", "2i", 0.2812, 0.7174, 0.3182], ["O", "2i", 0.2783, 0.6095, 0.5969], ["O", "2i", 0.3855, 0.0952, 0.3071], ["O", "2i", 0.4433, 0.3113, 0.0425]], "relaxed_in": "r²SCAN", "starting_structure": "a calculated one from the Materials Project"}, "values": {"infrared_active_lines": 36, "strongest_line_cm-1": 977, "its_intensity_km_per_mol": 1446, "total_intensity_km_per_mol": 9391, "highest_polar_longitudinal_frequency_cm-1": 1220, "lines": [{"frequency_cm-1": 30, "symmetry": "Ag", "relative_intensity": null, "raman_active": true, "kinetic_energy": "Ag 99%"}, {"frequency_cm-1": 43, "symmetry": "Au", "relative_intensity": 1, "raman_active": false, "kinetic_energy": "Ag 69%, O 17%"}, {"frequency_cm-1": 60, "symmetry": "Ag", "relative_intensity": null, "raman_active": true, "kinetic_energy": "O 45%, Ag 44%"}, {"frequency_cm-1": 72, "symmetry": "Ag", "relative_intensity": null, "raman_active": true, "kinetic_energy": "Ag 48%, O 39%"}, {"frequency_cm-1": 75, "symmetry": "Au", "relative_intensity": 0, "raman_active": false, "kinetic_energy": "O 84%"}, {"frequency_cm-1": 86, "symmetry": "Ag", "relative_intensity": null, "raman_active": true, "kinetic_energy": "Ag 53%, O 37%"}, {"frequency_cm-1": 99, "symmetry": "Ag", "relative_intensity": null, "raman_active": true, "kinetic_energy": "O 57%, Ag 29%"}, {"frequency_cm-1": 102, "symmetry": "Au", "relative_intensity": 2, "raman_active": false, "kinetic_energy": "Ag 60%, O 28%"}, {"frequency_cm-1": 112, "symmetry": "Au", "relative_intensity": 2, "raman_active": false, "kinetic_energy": "Ag 57%, O 28%"}, {"frequency_cm-1": 126, "symmetry": "Ag", "relative_intensity": null, "raman_active": true, "kinetic_energy": "O 69%, Si 16%"}, {"frequency_cm-1": 146, "symmetry": "Ag", "relative_intensity": null, "raman_active": true, "kinetic_energy": "O 80%"}, {"frequency_cm-1": 157, "symmetry": "Ag", "relative_intensity": null, "raman_active": true, "kinetic_energy": "O 69%, Si 24%"}, {"frequency_cm-1": 159, "symmetry": "Au", "relative_intensity": 0, "raman_active": false, "kinetic_energy": "O 77%"}, {"frequency_cm-1": 167, "symmetry": "Ag", "relative_intensity": null, "raman_active": true, "kinetic_energy": "O 67%, Si 16%"}, {"frequency_cm-1": 172, "symmetry": "Au", "relative_intensity": 0, "raman_active": false, "kinetic_energy": "O 79%"}, {"frequency_cm-1": 180, "symmetry": "Ag", "relative_intensity": null, "raman_active": true, "kinetic_energy": "O 60%, Si 29%"}, {"frequency_cm-1": 202, "symmetry": "Ag", "relative_intensity": null, "raman_active": true, "kinetic_energy": "O 69%, Si 26%"}, {"frequency_cm-1": 212, "symmetry": "Au", "relative_intensity": 0, "raman_active": false, "kinetic_energy": "O 77%, Si 19%"}, {"frequency_cm-1": 242, "symmetry": "Au", "relative_intensity": 0, "raman_active": false, "kinetic_energy": "O 84%"}, {"frequency_cm-1": 245, "symmetry": "Ag", "relative_intensity": null, "raman_active": true, "kinetic_energy": "O 63%, Si 20%, Al 16%"}, {"frequency_cm-1": 255, "symmetry": "Ag", "relative_intensity": null, "raman_active": true, "kinetic_energy": "O 75%"}, {"frequency_cm-1": 256, "symmetry": "Au", "relative_intensity": 0, "raman_active": false, "kinetic_energy": "O 96%"}, {"frequency_cm-1": 270, "symmetry": "Au", "relative_intensity": 2, "raman_active": false, "kinetic_energy": "O 80%"}, {"frequency_cm-1": 286, "symmetry": "Ag", "relative_intensity": null, "raman_active": true, "kinetic_energy": "O 66%, Si 22%"}, {"frequency_cm-1": 299, "symmetry": "Au", "relative_intensity": 1, "raman_active": false, "kinetic_energy": "O 86%"}, {"frequency_cm-1": 304, "symmetry": "Ag", "relative_intensity": null, "raman_active": true, "kinetic_energy": "O 86%"}, {"frequency_cm-1": 319, "symmetry": "Ag", "relative_intensity": null, "raman_active": true, "kinetic_energy": "O 74%, Si 17%"}, {"frequency_cm-1": 324, "symmetry": "Au", "relative_intensity": 4, "raman_active": false, "kinetic_energy": "O 71%, Si 19%"}, {"frequency_cm-1": 328, "symmetry": "Au", "relative_intensity": 5, "raman_active": false, "kinetic_energy": "O 80%"}, {"frequency_cm-1": 340, "symmetry": "Ag", "relative_intensity": null, "raman_active": true, "kinetic_energy": "O 76%"}, {"frequency_cm-1": 359, "symmetry": "Au", "relative_intensity": 19, "raman_active": false, "kinetic_energy": "O 60%, Al 29%"}, {"frequency_cm-1": 376, "symmetry": "Au", "relative_intensity": 7, "raman_active": false, "kinetic_energy": "O 61%, Si 21%, Al 18%"}, {"frequency_cm-1": 388, "symmetry": "Au", "relative_intensity": 10, "raman_active": false, "kinetic_energy": "O 75%, Si 16%"}, {"frequency_cm-1": 389, "symmetry": "Ag", "relative_intensity": null, "raman_active": true, "kinetic_energy": "O 76%"}, {"frequency_cm-1": 402, "symmetry": "Ag", "relative_intensity": null, "raman_active": true, "kinetic_energy": "O 63%, Si 32%"}, {"frequency_cm-1": 404, "symmetry": "Au", "relative_intensity": 27, "raman_active": false, "kinetic_energy": "O 64%, Si 34%"}, {"frequency_cm-1": 406, "symmetry": "Ag", "relative_intensity": null, "raman_active": true, "kinetic_energy": "O 69%, Si 24%"}, {"frequency_cm-1": 417, "symmetry": "Au", "relative_intensity": 2, "raman_active": false, "kinetic_energy": "O 80%, Si 19%"}, {"frequency_cm-1": 442, "symmetry": "Ag", "relative_intensity": null, "raman_active": true, "kinetic_energy": "O 81%"}, {"frequency_cm-1": 450, "symmetry": "Au", "relative_intensity": 10, "raman_active": false, "kinetic_energy": "O 76%, Si 17%"}, {"frequency_cm-1": 473, "symmetry": "Au", "relative_intensity": 4, "raman_active": false, "kinetic_energy": "O 84%"}, {"frequency_cm-1": 474, "symmetry": "Ag", "relative_intensity": null, "raman_active": true, "kinetic_energy": "O 75%, Si 24%"}, {"frequency_cm-1": 482, "symmetry": "Ag", "relative_intensity": null, "raman_active": true, "kinetic_energy": "O 87%"}, {"frequency_cm-1": 498, "symmetry": "Ag", "relative_intensity": null, "raman_active": true, "kinetic_energy": "O 85%"}, {"frequency_cm-1": 516, "symmetry": "Au", "relative_intensity": 13, "raman_active": false, "kinetic_energy": "O 67%, Si 27%"}, {"frequency_cm-1": 562, "symmetry": "Au", "relative_intensity": 49, "raman_active": false, "kinetic_energy": "O 57%, Si 27%, Al 16%"}, {"frequency_cm-1": 575, "symmetry": "Ag", "relative_intensity": null, "raman_active": true, "kinetic_energy": "O 51%, Si 37%"}, {"frequency_cm-1": 606, "symmetry": "Au", "relative_intensity": 8, "raman_active": false, "kinetic_energy": "Si 37%, Al 34%, O 29%"}, {"frequency_cm-1": 624, "symmetry": "Ag", "relative_intensity": null, "raman_active": true, "kinetic_energy": "Al 40%, Si 32%, O 28%"}, {"frequency_cm-1": 634, "symmetry": "Au", "relative_intensity": 10, "raman_active": false, "kinetic_energy": "Si 49%, O 42%"}, {"frequency_cm-1": 637, "symmetry": "Ag", "relative_intensity": null, "raman_active": true, "kinetic_energy": "Si 45%, O 37%, Al 18%"}, {"frequency_cm-1": 704, "symmetry": "Ag", "relative_intensity": null, "raman_active": true, "kinetic_energy": "Al 40%, O 35%, Si 25%"}, {"frequency_cm-1": 715, "symmetry": "Au", "relative_intensity": 6, "raman_active": false, "kinetic_energy": "Si 43%, Al 31%, O 26%"}, {"frequency_cm-1": 732, "symmetry": "Au", "relative_intensity": 16, "raman_active": false, "kinetic_energy": "Si 48%, O 28%, Al 24%"}, {"frequency_cm-1": 747, "symmetry": "Ag", "relative_intensity": null, "raman_active": true, "kinetic_energy": "Si 67%, O 28%"}, {"frequency_cm-1": 750, "symmetry": "Au", "relative_intensity": 9, "raman_active": false, "kinetic_energy": "Si 65%, O 26%"}, {"frequency_cm-1": 762, "symmetry": "Ag", "relative_intensity": null, "raman_active": true, "kinetic_energy": "Si 58%, O 22%, Al 21%"}, {"frequency_cm-1": 778, "symmetry": "Au", "relative_intensity": 7, "raman_active": false, "kinetic_energy": "Si 69%, O 24%"}, {"frequency_cm-1": 805, "symmetry": "Ag", "relative_intensity": null, "raman_active": true, "kinetic_energy": "Si 75%, O 24%", "motion": "stretches Si–O"}, {"frequency_cm-1": 976, "symmetry": "Ag", "relative_intensity": null, "raman_active": true, "kinetic_energy": "O 73%, Si 24%", "motion": "stretches Si–O"}, {"frequency_cm-1": 977, "symmetry": "Au", "relative_intensity": 100, "raman_active": false, "kinetic_energy": "O 74%, Si 23%", "motion": "stretches Si–O"}, {"frequency_cm-1": 1008, "symmetry": "Ag", "relative_intensity": null, "raman_active": true, "kinetic_energy": "O 71%, Si 28%", "motion": "stretches Si–O"}, {"frequency_cm-1": 1011, "symmetry": "Au", "relative_intensity": 74, "raman_active": false, "kinetic_energy": "O 75%, Si 24%", "motion": "stretches Si–O"}, {"frequency_cm-1": 1015, "symmetry": "Ag", "relative_intensity": null, "raman_active": true, "kinetic_energy": "O 75%, Si 22%", "motion": "stretches Si–O"}, {"frequency_cm-1": 1022, "symmetry": "Au", "relative_intensity": 62, "raman_active": false, "kinetic_energy": "O 69%, Si 28%", "motion": "stretches Si–O"}, {"frequency_cm-1": 1037, "symmetry": "Ag", "relative_intensity": null, "raman_active": true, "kinetic_energy": "O 69%, Si 29%", "motion": "stretches Si–O"}, {"frequency_cm-1": 1042, "symmetry": "Au", "relative_intensity": 62, "raman_active": false, "kinetic_energy": "O 71%, Si 27%", "motion": "stretches Si–O"}, {"frequency_cm-1": 1062, "symmetry": "Ag", "relative_intensity": null, "raman_active": true, "kinetic_energy": "O 78%, Si 22%", "motion": "stretches Si–O"}, {"frequency_cm-1": 1090, "symmetry": "Au", "relative_intensity": 14, "raman_active": false, "kinetic_energy": "O 71%, Si 29%", "motion": "stretches Si–O"}, {"frequency_cm-1": 1096, "symmetry": "Ag", "relative_intensity": null, "raman_active": true, "kinetic_energy": "O 74%, Si 26%", "motion": "stretches Si–O"}, {"frequency_cm-1": 1099, "symmetry": "Au", "relative_intensity": 36, "raman_active": false, "kinetic_energy": "O 80%, Si 19%", "motion": "stretches Si–O"}, {"frequency_cm-1": 1125, "symmetry": "Ag", "relative_intensity": null, "raman_active": true, "kinetic_energy": "O 82%, Si 17%", "motion": "stretches Si–O"}, {"frequency_cm-1": 1136, "symmetry": "Au", "relative_intensity": 56, "raman_active": false, "kinetic_energy": "O 80%, Si 19%", "motion": "stretches Si–O"}, {"frequency_cm-1": 1161, "symmetry": "Ag", "relative_intensity": null, "raman_active": true, "kinetic_energy": "O 85%", "motion": "stretches Si–O"}, {"frequency_cm-1": 1170, "symmetry": "Au", "relative_intensity": 29, "raman_active": false, "kinetic_energy": "O 83%, Si 16%", "motion": "stretches Si–O"}]}, "ground_state": {"method": "r²SCAN", "program": "dft", "energy_above_hull_meV_per_atom": 16, "magnetic_order": "none"}, "notes_on_the_results": {"notes": ["The Born charges, as means over directions and each element's atoms, are 1.33 for Ag, 2.70 for Al, 3.30 for Si and −1.74 for O. A line's dipole needn't follow from the mean Born charges, since their principal values run from −3.10 to −1.04 for O."]}, "run_times": {"this_property": ["r²SCAN DFPT Γ-point phonons, permittivity and Born charges with their ground state (26 atoms, 36 k-points, further k-points of its own for the field's response): 2.9 min on 16 vCPUs (Intel Xeon)."]}}